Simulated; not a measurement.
{"formula": "Cs2AgBiBr6", "space_group": "Fm-3m", "property": "the elastic constants, and the bulk, shear and Young's moduli", "method": {"name": "small strains, starting from the crystal as relaxed in vdW-DF3-opt2", "program": "VASP 6.6.1", "run_in": "vdW-DF3-opt2", "as_run": ["VASP strained the relaxed crystal, in vdW-DF3-opt2."], "in_general": "The cell is strained slightly along each independent direction, its atoms are relaxed, and the elastic constants are read from the stresses, in the ground state's own method and magnetic order. The moduli are Hill's means for a dense polycrystal at 0 K. They say how a perfect crystal gives at first, and nothing of when it yields or breaks. Our DFT code, VASP or ABINIT gives the forces and stresses, and our own scripts fit the constants to them. Outside our DFT code they also relax the atoms, and they correct VASP's stress for its cutoff."}, "notes": ["VASP strained the relaxed crystal, in vdW-DF3-opt2."], "structure": {"cell": {"a": 11.248}, "sites": [["Cs", "8c", 0.25, 0.25, 0.25], ["Ag", "4a", 0, 0, 0], ["Bi", "4b", 0.5, 0.5, 0.5], ["Br", "24e", 0.2465, 0, 0]], "relaxed_in": "vdW-DF3-opt2", "starting_structure": "a calculated one from the Materials Project"}, "values": {"bulk_modulus_in_GPa": 27, "shear_modulus_in_GPa": 10, "Young's_modulus_in_GPa": 27}, "notes_on_the_results": {"notes": ["Elastic constants in GPa (atoms relaxed under strains of about 1%): C₁₁ = 47.2, C₁₂ = 16.7, C₄₄ = 7.6.", "A polycrystal, by Hill's mean: bulk modulus 26.8 GPa, shear modulus 10.1 GPa, Young's modulus 26.9 GPa, Poisson's ratio 0.33."]}, "run_times": {"this_calculation": ["The learned potential PET-OMat, finite-difference Hessian to precondition DFT's relaxation, 3 runs (10 atoms): 8 to 11 s each on 4 vCPUs (AMD EPYC), summing to 29 s.", "VASP, vdW-DF3-opt2 relaxation in a fixed cell for the elastic constants, 3 runs (10 atoms, 4×4×4 k-mesh): from 1.7 min (1 step) to 3.8 min (3 steps) on 16 vCPUs, summing to 8.3 min.", "Together these used 2.2 vCPU-hours."]}}